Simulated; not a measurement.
{"series": "Loss of StBu from M(NMe2)3(StBu) as a radical, in the gas", "what_changes": "the central atom, M", "about": "These values are gathered from the members' own records, and the series may have further members that aren't given here. A pair of members is compared in the methods that have both. The methods disagree on it if two put it in opposite orders, each by more than any stated margin, and it's otherwise too close to tell if one is within that margin. Signs are counted likewise. A percentage is null where the mean size is within the margin. Agreement between methods doesn't show that they're right.", "quantities": [{"quantity": "the reaction's enthalpy at 298 K, in kJ/mol", "methods_and_checks": [{"for": ["Ti(NMe2)3(StBu)", "Zr(NMe2)3(StBu)", "Hf(NMe2)3(StBu)"], "about": "Single points, in Gaussian bases, on PBE0-D3(BJ) structures, with shared vibrational and spin–orbit terms. CCSD(T) is in a triple-zeta basis, with MP2's correction to quadruple zeta. A member may never have been made. The check that follows covers only the members that are marked as within it. On 30 measured transition metals' bond enthalpies (nearly all to F, Cl or methyl, and none of them to Zr or Hf), ωB97M-V is off by a mean of 18 kJ/mol (4.8%), and passes the marks that were set beforehand."}, {"for": ["Si(NMe2)3(StBu)"], "about": "Single points, in Gaussian bases, on PBE0-D3(BJ) structures, with shared vibrational and spin–orbit terms. CCSD(T) is in a triple-zeta basis, with MP2's correction to quadruple zeta. A member may never have been made. The check that follows covers only the members that are marked as within it. On 36 measured main-group bond enthalpies (nearly all to H, halogens or alkyls, and none of them to Ga or In), ωB97M-V is off by a mean of 10 kJ/mol (3.1%), and passes the marks that were set beforehand."}], "members": [{"member": "Ti(NMe2)3(StBu)", "note": "ωB97M-V's reaction energy is 31 kJ/mol below CCSD(T)'s 361 (both electronic), so the main value is unsure.", "ωB97M-V": 319.7, "PBE0-D3(BJ)": 326.4, "r²SCAN-D4": 340.9, "ωB97M(2)": 347.7, "CCSD(T)": 350.6}, {"member": "Zr(NMe2)3(StBu)", "ωB97M-V": 381.9, "PBE0-D3(BJ)": 371.4, "r²SCAN-D4": 366.3, "ωB97M(2)": 382.7, "CCSD(T)": 380.4}, {"member": "Hf(NMe2)3(StBu)", "ωB97M-V": 404.1, "PBE0-D3(BJ)": 390.3, "r²SCAN-D4": 384.8, "ωB97M(2)": 404.6, "CCSD(T)": 399.9}, {"member": "Si(NMe2)3(StBu)", "ωB97M-V": 387.4, "PBE0-D3(BJ)": 365.9, "r²SCAN-D4": 353.0, "ωB97M(2)": 382.8, "CCSD(T)": 377.7}], "agreement": {"margin": 4.0, "all methods": {"on_each_member's_sign": {"agree": 4, "disagree": 0}, "on_each_pair's_order": {"agree": 5, "disagree": 1}}, "PBE0-D3(BJ) against ωB97M-V": {"on_each_member's_sign": {"agree": 4, "disagree": 0}, "on_each_pair's_order": {"agree": 5, "disagree": 1}, "mean_difference": -9.78, "mean_absolute_difference_as_percent_of_the_mean_size": 3.5, "mean_absolute_difference_in_changes_between_members_as_percent_of_their_mean_size": 34.0}, "r²SCAN-D4 against ωB97M-V": {"on_each_member's_sign": {"agree": 4, "disagree": 0}, "on_each_pair's_order": {"agree": 5, "disagree": 1}, "mean_difference": -12.0, "mean_absolute_difference_as_percent_of_the_mean_size": 6.1, "mean_absolute_difference_in_changes_between_members_as_percent_of_their_mean_size": 65.9}, "ωB97M(2) against ωB97M-V": {"on_each_member's_sign": {"agree": 4, "disagree": 0}, "on_each_pair's_order": {"agree": 5, "disagree": 0, "too_close_to_tell": 1}, "mean_difference": 6.18, "mean_absolute_difference_as_percent_of_the_mean_size": 2.3, "mean_absolute_difference_in_changes_between_members_as_percent_of_their_mean_size": 37.9}, "CCSD(T) against ωB97M-V": {"on_each_member's_sign": {"agree": 4, "disagree": 0}, "on_each_pair's_order": {"agree": 5, "disagree": 0, "too_close_to_tell": 1}, "mean_difference": 3.88, "mean_absolute_difference_as_percent_of_the_mean_size": 3.1, "mean_absolute_difference_in_changes_between_members_as_percent_of_their_mean_size": 48.1}}}, {"quantity": "the length of the bond that breaks, in Å", "methods_and_checks": ["Relaxed in PBE0-D3(BJ), in the DFT code. On 33 measured gas-phase bond lengths, PBE0-D3(BJ) is off by a mean of 0.009 Å (0.5%), and passes the marks that were set beforehand."], "members": [{"member": "Ti(NMe2)3(StBu)", "PBE0-D3(BJ)": 2.345}, {"member": "Zr(NMe2)3(StBu)", "PBE0-D3(BJ)": 2.495}, {"member": "Hf(NMe2)3(StBu)", "PBE0-D3(BJ)": 2.453}, {"member": "Si(NMe2)3(StBu)", "PBE0-D3(BJ)": 2.15}]}]}